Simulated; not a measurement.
{"formula": "MgPt4Zn2Ge", "space_group": "P4/mmm", "property": "Bader charges", "method": {"name": "r²SCAN, with Bader's analysis of the density", "program": "our DFT code", "known_error": "In our tests on over 100 crystals, our DFT code's and VASP's mean charges of an element differed by 0.01 e in the median, and by about 0.3 e at most, in perchlorates, where our DFT code's match a calculation with all the electrons."}, "notes": ["Sites are numbered by element in the order of the structure's list, and are given only where an element's atoms differ by 0.05 e or more.", "A Bader charge is not an oxidation state: in a salt it's usually smaller, and in an alloy it also counts how the atoms share the space.", "Our own script averages the atoms' charges, and gives any maximum of the density on a bond between two like atoms of a non-metal or metalloid to those atoms.", "Electrons between the atoms, as in an electride, count as an atom's unless the density has a maximum there.", "The values leave out spin–orbit coupling."], "values": {"mean_charges_e": {"Mg": 1.65, "Pt": -0.87, "Zn": 0.6, "Ge": 0.63}, "charges_of_unlike_sites_e": {"Zn1": 0.74, "Zn2": 0.46}, "mean_basin_volumes_Å3": {"Mg": 5.1, "Pt": 19.7, "Zn": 10.8, "Ge": 12.0}}, "structure": {"cell": {"a": 4.04, "c": 7.21}, "sites": [["Mg", "1a", 0, 0, 0], ["Pt", "4i", 0, 0.5, 0.2602], ["Zn", "1b", 0, 0, 0.5], ["Zn", "1c", 0.5, 0.5, 0], ["Ge", "1d", 0.5, 0.5, 0.5]], "relaxed_in": "r²SCAN", "starting_structure": "a calculated one from the Open Quantum Materials Database"}, "ground_state": {"method": "r²SCAN", "program": "our DFT code", "energy_above_hull_meV_per_atom": 80, "magnetic_order": "none"}, "run_times": {"this_property": ["Our DFT code, r²SCAN single point with Bader charges (8 atoms, 720 k-points): 26 s on 4 vCPUs (AMD EPYC)."]}}